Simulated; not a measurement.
{"formula": "CeEuAgTe2Se", "space_group": "Cmcm", "property": "magnetic ground state among collinear orders", "method": {"name": "r²SCAN+rVV10", "program": "dft", "known_error": "On compounds of Ce, Yb and the actinides in our tests, it told rightly whether a magnet has a net moment or is an antiferromagnet in 29 of 41, and gave moments to 30 of 43 that have no magnetic order."}, "notes": ["The moments are spins alone, and a site's is that within a sphere whose radius is about 0.4 of its atom's shortest bond.", "The values with spin–orbit coupling rest on a further run, with no atom moved and the spins started along c. All the others leave it out. A small change in Ce's spin doesn't show that the coupling matters little.", "r²SCAN leaves the 4f electron of trivalent Ce at the Fermi level, which can make an insulator a metal. A partly filled 4f shell has several states in r²SCAN, and a calculation can end in one that is up to 0.1 eV per atom above the lowest. r²SCAN can make the volume of a compound of divalent Eu 5% too small.", "r²SCAN puts europium's filled 4f states too high, so the real gap may be much wider than r²SCAN's.", "The ground state's two gaps alone don't show whether spin–orbit coupling has inverted the bands.", "With spin–orbit coupling a gap in r²SCAN+rVV10 is usually too narrow, unless the bands are inverted, so it needn't be nearer the real one than the gap without.", "The moment on Ce is the spin alone, without the orbital moment, which opposes the spin and is usually larger."], "caution": "Some of these results are doubtful; see the notes after them.", "structure": {"cell": {"a": 4.408, "b": 14.422, "c": 11.001}, "sites": [["Ag", "4c", 0, 0.4787, 0.25], ["Ce", "4a", 0, 0, 0], ["Eu", "4c", 0, 0.7366, 0.25], ["Te", "8f", 0, 0.348, 0.0646], ["Se", "4c", 0, 0.0862, 0.25]], "relaxed_in": "r²SCAN+rVV10", "starting_structure": "a calculated one from the Open Quantum Materials Database"}, "values": {"magnetic_order": "ferromagnetic", "kind_of_order_is_decided_in_this_method": false, "net_moment_μB_per_formula_unit": 8.0, "magnetisation_T": 0.53, "site_moments_μB": {"Ce": 1.05, "Eu": 6.87, "Te": -0.04}, "with_spin_orbit": {"sizes_of_spin_moments_μB": {"Ce": 1.0, "Eu": 6.83}, "net_spin_moment_μB_per_formula_unit": 7.97}, "without_it_on_the_same_k_points": {"sizes_of_spin_moments_μB": {"Ce": 1.03, "Eu": 6.87}, "net_spin_moment_μB_per_formula_unit": 8.0}, "list_of_orders": [{"order": "spins opposed in none of the Ce–Ce pairs at 4.41 Å, all of the Ce–Eu pairs at 4.69 Å, none of the Ce–Ce pairs at 5.50 Å, all of the Eu–Eu pairs at 5.94 Å and all of the Ce–Eu pairs at 6.44 Å", "energy_meV_per_magnetic_atom": -29}, {"order": "spins opposed in all of the Ce–Ce pairs at 4.41 Å, none of the Ce–Eu pairs at 4.69 Å, none of the Ce–Ce pairs at 5.50 Å, half of the Eu–Eu pairs at 5.94 Å and all of the Ce–Eu pairs at 6.44 Å", "energy_meV_per_magnetic_atom": -29}, {"order": "spins opposed in all of the Ce–Ce pairs at 4.41 Å, half of the Ce–Eu pairs at 4.69 Å, all of the Ce–Ce pairs at 5.50 Å, half of the Eu–Eu pairs at 5.94 Å and half of the Ce–Eu pairs at 6.44 Å", "energy_meV_per_magnetic_atom": -28}, {"order": "parallel spins", "energy_meV_per_magnetic_atom": 0}]}, "ground_state": {"method": "r²SCAN+rVV10", "program": "dft", "energy_above_hull_meV_per_atom": 30}, "notes_on_the_results": {"notes": ["By their coarse meshes of k-points, the list's energies can be several meV off.", "The magnetic order is undecided, since the states that were compared may fill their orbitals differently. The values are for the one that ends lowest. The pairs that Te bridges at over 140° are Ce–Te–Eu at 6.44 Å (155°).", "This is the lowest state found from ten collinear starts. The list's distances and energies, per Ce or Eu atom, are from rougher runs with fewer k-points, on the structure relaxed from parallel spins. With the full k-points, and relaxed only where that promised a gain, the best other state lies 2.9 meV per Ce or Eu atom higher. The list leaves out further states, from −27 up.", "The rougher runs and the final ones disagree by far more than their k-points explain, so they probably reached different fillings of the orbitals. So the differences from parallel spins in the list aren't couplings of the spins, and the order is in doubt."]}}